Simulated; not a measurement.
{"step": "MoCl2* + H* → MoCl* + HCl*", "face": "Mo(110)", "about": "Part of a network of reactions for the thermal atomic layer deposition of Mo on itself. The slab was cut from the crystal at rev-vdW-DF2's lattice (a = 3.149 Å), and is 6.7 Å thick, with its lowest 50% of atoms held. In rev-vdW-DF2's tests of this slab with Cl, CO and an adatom, a finer k-mesh than the energies' moved an energy of adsorption by up to 0.03 eV (1.5%), a wider cell (where the site was the same) by 0.02 eV (0.8%), and more held layers by 0.02 eV (0.9%), where the percentages are of those energies' mean size. ", "method": "Plane-wave PAW DFT in our DFT code. rev-vdW-DF2 made the structures and vibrations, from starts that learned potentials proposed, and r²SCAN+rVV10, optB88-vdW and RPBE are single points on those structures. optB88-vdW is close kin to rev-vdW-DF2, so their agreement shows little, and RPBE has no dispersion, so it binds large fragments too weakly. A star marks what is adsorbed. Each fragment is alone in its cell on a clean face, where a film that grows is crowded and rough. Energies are electronic, with no zero-point energy unless they say so. The slab is Mo64, with its lowest 32 atoms held, in a cell of 1.12 nm² by 27.5 Å, with a dipole correction. Its k-mesh is 2×2 shifted for structures and 3×3 for energies, which are extrapolated from a Gaussian smearing of 0.2 eV. Each energy had a search for lower electronic states. rev-vdW-DF2's also tested for a magnet, and the other methods have spin only where it found one. Wavenumbers are with the slab held still, so by the reduced mass the stretch of a bond to one of its atoms is too low, by up to about half where that atom is much the lighter. Reactants and products are each at their lowest found, and apart, from runs that aren't among those timed here. Atoms count as bonded within 1.22 times the sum of their covalent radii plus 0.1 Å, and hollows of different stacking aren't told apart.", "search": "The learned potential PET-MAD began 36 scans and 80 guesses with the bonds half made, and refined the lowest, which it also tried at 24 other places. Another learned potential climbed from 32 copies of the lowest tops. DFT tried 1 of the lowest paths, and a lower one may exist. Moves between sites and conformers are taken to be faster than the step. One calculator jumped between all these structures, which is the likely cause of any warning on its trajectory's energy.", "known_errors": ["Against 15 barriers of small molecules on Ru, Rh, Ir and NiAl, derived from measurements (three are those of functionals that match molecular beams, one of them RPBE), the mean absolute error was 0.41 eV (46% of the mean size) in rev-vdW-DF2, 0.50 (55%) in r²SCAN+rVV10, 0.35 (39%) in optB88-vdW and 0.16 (18%) in RPBE. On average rev-vdW-DF2 put the 7 from the gas 0.56 eV (77%) too low, the 5 splittings on the surface 0.29 eV (31%) too low and the 3 recombinations 0.28 eV (22%) too high. In rev-vdW-DF2, 29 differences between them of over 0.2 eV (0.87 on average) were 58% off, and 86% had the right sign. So rev-vdW-DF2 missed our pass mark (0.2 eV and 25%, with differences under 50% off and 85% right in sign). RPBE met it. Trends between faces are barely tested. No measured case had a halogen, a precursor or a large ligand, or was on Mo or a silicide.", "In all 26 whole reactions that were checked against tabulated enthalpies (of metal halides, carbonyls and RuO₄), all four methods put the way from the gaseous precursor to the film too far uphill, by a mean 1.6 to 1.9 eV a molecule (47% to 57% of the mean size). Their spread doesn't show this error, and how it's shared among the steps is unknown.", "A random 162 steps were searched again on PET-MAD alone, about three times as hard and from another seed. In rev-vdW-DF2 its top was over 0.1 eV lower (about 14% of a typical barrier) in 24, and that much higher in 11. Only 10 of the lower ones were converged saddles that lead to the products, and those were at most 0.5 eV lower.", "As a test of the program alone, VASP made r²SCAN+rVV10 single points on the same structures for 1099 steps of smaller fragments without spin. Its barriers differed from our DFT code's by a mean 0.004 eV (0.6% of their mean size), and by at most 0.03."], "outcome": "On the lowest proposed path DFT couldn't converge this step's saddle, so the barrier is only an estimate, which may be too high or too low. The top is no stationary point: DFT relaxed it with its reacting coordinates held where PET-MAD's path was highest, and with springs on any other bond within the adsorbate that was about to part. ", "reaction_energy_eV": {"rev-vdW-DF2": 2.53, "r²SCAN+rVV10": 2.67, "optB88-vdW": 2.53, "RPBE": 2.38, "range": "0.29 eV, 11% of their mean size (0.14 eV without RPBE)", "signs": "agree"}, "in_rev-vdW-DF2": {"apart": {"MoCl2*": "Mo to 4 Mo; Cl to 1 Mo (×2)", "H*": "H to 3 Mo", "MoCl*": "Mo to 4 Mo; Cl to 1 Mo", "HCl*": "Cl to 1 Mo"}, "at_the_top": {"bonds_to_the_slab_Å": {"Mo1–Mo(s)": [2.44, 2.44, 2.63, 3.04]}, "own_bonds_Å": {"Mo1–Cl3": 2.31, "Cl2–H4": 1.28}, "bader_charge_e": -0.21, "bader_charges_e": {"Mo1": 0.37, "Cl2": -0.27, "Cl3": -0.57, "H4": 0.27}, "work_function_eV": {"clean": 4.84, "with_it": 5.14}, "d_band_centre_of_the_bonded_atoms_when_clean_eV": -0.21, "largest_move_of_a_slab_atom_Å": 0.1, "wavenumbers_cm-1": "222i 199i 24i 1i 9 33 46 75 145 199 355 2930", "structure_Å": "Mo1 0.00 0.00 1.83; Cl2 -0.42 1.66 5.93; Cl3 1.15 -0.85 3.65; H4 -1.04 2.66 6.44; Mo(s) 0.71 1.47 0.01; Mo(s) 1.61 -1.14 0.10; Mo(s) -2.02 1.43 0.08; Mo(s) -1.14 -1.16 0.01"}}, "run_times": ["a search for a fragment's poses with the learned potential PET-MAD (67 atoms): 93 s on 16 vCPUs (AMD EPYC).", "a search for a step's saddles with the learned potential PET-MAD (68 atoms): 904 s on 16 vCPUs (AMD EPYC).", "rev-vdW-DF2 search for a saddle and its ends in our DFT code, with the learned potential PET-MAD choosing the steps (68 atoms): 3,173 s on 16 vCPUs (AMD EPYC).", "rev-vdW-DF2 relaxation of a slab in our DFT code (64 atoms): 29 s on 16 vCPUs (AMD EPYC).", "rev-vdW-DF2 single point on a slab in our DFT code, with a search for lower electronic states, 3 runs (64 to 68 atoms): 26 to 284 s each on 16 vCPUs (AMD EPYC).", "r²SCAN+rVV10 single point on a slab in our DFT code, with a search for lower electronic states, 2 runs (64 to 68 atoms): 130 to 178 s each on 16 vCPUs (AMD EPYC).", "optB88-vdW single point on a slab in our DFT code, with a search for lower electronic states, 2 runs (64 to 68 atoms): 52 to 62 s each on 16 vCPUs (AMD EPYC).", "RPBE single point on a slab in our DFT code, with a search for lower electronic states, 2 runs (64 to 68 atoms): 35 to 45 s each on 16 vCPUs (AMD EPYC).", "searches for saddles and their ends with a learned potential, and not DFT (68 atoms): 25 s on one shared H100.", "rev-vdW-DF2 force constants of an adsorbate by finite differences in our DFT code (68 atoms): 297 s on 16 vCPUs (AMD EPYC)."]}